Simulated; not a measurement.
{"formula": "KLi2AcSb2", "space_group": "P-3m1", "property": "Mössbauer parameters", "of": {"nucleus": "121Sb"}, "method": {"name": "r²SCAN+rVV10", "program": "dft", "known_error": "In our tests its isomer shifts missed 16 measured ones by 0.5 mm/s on average, and its quadrupole couplings missed 83 measured ones of various elements, three of them Sb's, by 10% in the median."}, "notes": ["The parameters are for atoms at rest. Velocities are for the γ ray of 37.13 keV. The coupling is eQVzz, for the ground level's tabulated quadrupole moment Q of −543 mb (Stone, IAEA, INDC(NDS)-0833, 2021).", "The isomer shift is against InSb, from the density at the nucleus by a straight line that is fitted to the measured shifts of 16 sites. In our tests that line put InSb itself at +0.47 mm/s, and not at zero. How well it ranks similar crystals hasn't been tested.", "Spin–orbit coupling is left out, which can move the gradients at and beside Sb. In our tests it moved some heavy elements' by next to nothing, and Bi's in Bi₂Se₃ by over half.", "The remaining notes are on the crystal's structure and ground state.", "Without spin–orbit coupling, a narrow gap in r²SCAN+rVV10 of a compound of Sb, Te, Hg or Tl can be too wide as well as too narrow.", "With spin–orbit coupling a gap in r²SCAN+rVV10 is usually too narrow, so it needn't be nearer the real one than the gap without."], "values": {"sites": {"Sb": {"isomer_shift_mm_per_s": 1.52, "quadrupole_coupling_mm_per_s": -1.09, "Vzz_1e21_V_per_m2": 2.49, "asymmetry": 0, "Vzz_axis": "along c"}}}, "structure": {"cell": {"a": 4.808, "c": 8.966}, "sites": [["K", "1a", 0, 0, 0], ["Li", "2d", "1/3", "2/3", 0.2363], ["Ac", "1b", 0, 0, 0.5], ["Sb", "2d", "1/3", "2/3", 0.725]], "relaxed_in": "r²SCAN+rVV10", "starting_structure": "a calculated one from the Alexandria database"}, "ground_state": {"method": "r²SCAN+rVV10", "program": "dft", "energy_above_hull_meV_per_atom": 0, "magnetic_order": "none"}, "notes_on_the_results": {"notes": ["By Löwdin's projections, Sb's valence shell holds 1.56 s and 4.35 p electrons, of which the p orbital along the axis of Vzz holds 1.46 electrons, and the two across it 1.45 each on average. These counts move charge from anions to cations, so they compare only between sites with like neighbours, and to about 0.03 electron. In our tests an imbalance of under 0.2 electron followed the gradient poorly. In a few test crystals an s electron was worth about −19 mm/s of shift, and a p electron +1."]}, "run_times": {"this_property": ["r²SCAN+rVV10 single point with electric field gradients (6 atoms, 243 k-points): 20 s on 4 vCPUs (Intel Xeon).", "r²SCAN+rVV10 single point (6 atoms, 243 k-points): 21 s on 4 vCPUs (Intel Xeon).", "Together these used 2.7 vCPU-minutes."]}}